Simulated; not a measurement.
{"formula": "CsCuCdO2", "space_group": "P2/c", "property": "band gap", "method": {"name": "HSE06, without phonons or spin–orbit coupling, but for the values that name the coupling", "program": "dft", "known_error": "In our tests on 80 compounds of Cu or Ag, HSE06 missed the measured gap by 0.35 eV on average, and was usually too narrow."}, "notes": ["Coordinates of k are in the reciprocal axes of the conventional cell.", "The remaining notes are on the crystal's structure and ground state.", "r²SCAN binds monovalent Cu in oxides too weakly against divalent Cu and the metal, by about 0.1 eV for each Cu atom in our test against measurement. So it makes Cu₂O unstable against CuO and Cu, though the real one is stable."], "structure": {"cell": {"a": 6.667, "b": 4.732, "c": 6.463, "beta": 104.16}, "sites": [["Cs", "2e", 0, 0.2701, 0.25], ["Cu", "2b", 0.5, 0.5, 0], ["Cd", "2f", 0.5, 0.9794, 0.25], ["O", "4g", 0.3125, 0.2141, 0.9618]], "relaxed_in": "r²SCAN", "starting_structure": "a calculated one from the Alexandria database"}, "values": {"band_gap_eV": 2.81, "gap_type": "indirect", "valence_top_at": "zone-boundary point k = (0, 0.5, 0)", "conduction_bottom_at": "Γ", "least_direct_gap_eV": 3.02, "least_direct_gap_at": "Γ", "band_gap_with_spin_orbit_eV": 2.79}, "ground_state": {"method": "r²SCAN", "program": "dft", "energy_above_hull_meV_per_atom": 46, "band_gap_eV": 1.88, "magnetic_order": "none"}, "notes_on_the_results": {"notes": ["The gap with spin–orbit coupling is HSE06's, less the 0.02 eV that the coupling takes from the gap in r²SCAN on this structure."]}, "run_times": {"this_property": ["HSE06 single point with band energies (10 atoms, 48 k-points, bands at 6 k-points): 27 s on 16 vCPUs (Intel Xeon).", "r²SCAN+SOC single point with band energies (10 atoms, 48 k-points, with a search for the band edges over many further k-points): 17 s on 16 vCPUs (Intel Xeon).", "Together these used 12 vCPU-minutes.", "Of these, the runs added for a study of the band edges with spin–orbit coupling (methods run: r²SCAN+SOC) used 4.5 vCPU-minutes.", "A calculation may also rest on runs that weren't added for it."]}}